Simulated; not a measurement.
{"formula": "BaRuSi", "space_group": "Cmcm", "property": "orbital make-up of the electronic states", "method": {"name": "r²SCAN+rVV10, with Löwdin's projections of the states", "program": "our DFT code", "known_error": "In our tests on 61 crystals, our DFT code and VASP agreed within 0.05 eV on a centre and 1 point on a share nine times in ten, but another choice of orbitals often changes a share by 10 to 60% of itself, and typically moves a centre by 0.1 eV, or by 0.3 for an early metal's d and 0.7 for a metal's p."}, "notes": ["Our DFT code projects the states on free atoms' orbitals, made orthogonal by Löwdin's method, and our own script averages over energy, so counts and shares are approximate.", "A shell's centre is the mean energy of the middle 80% of its filled states, over all its element's atoms, and its marks are the means around their 10% and 90% points. Its count includes its share of the bonds, so a formally empty shell has one too.", "Energies are from the Fermi level, and states are counted down to −12 eV, or −17 for Ba 5p and Si 3p. A shell may have gaps between its marks, so its centre is a mean and needn't be a level. Weight in a distant band can pull a mark far out, and the centre too.", "Densities of states are of both spins, and are converged to about 5%, except beside narrow peaks and in dips. Those at the Fermi level are averaged over about 0.1 eV, so beside a steep edge they take in its tail.", "The rest of the states lies in shells that aren't named, such as most elements' outer s, or in no orbital, as between the atoms. Most metals' empty p shells aren't projected on, so their neighbours' counts and shares take in part of that weight.", "The empty d shell of Ba is projected on for the shares, and not for the counts.", "The d shell of Ba is wide enough to take in part of the neighbours' states, so its weight at the Fermi level can be too high.", "These states are calculated without spin–orbit coupling, which would split Ba 5p."], "caution": "The crystal's structure or ground state is in some doubt; see the notes after the results.", "values": {"filled_shells": {"Ba 5p": {"electrons_per_atom": 6.0, "centre_eV": -14.03, "lower_mark_eV": -14.2, "upper_mark_eV": -13.8}, "Ru 4d": {"electrons_per_atom": 7.7, "centre_eV": -2.4, "lower_mark_eV": -4.8, "upper_mark_eV": -0.7}, "Si 3p": {"electrons_per_atom": 3.0, "centre_eV": -2.94, "lower_mark_eV": -5.0, "upper_mark_eV": -0.7}}, "states_at_the_fermi_level_per_eV_per_atom": 0.58, "mean_states_per_eV_per_atom_in_ranges_from_the_fermi_level": {"−1.5 to 0 eV": 0.81, "−0.3 to 0 eV": 0.53, "0 to 0.3 eV": 0.56, "0 to 1.5 eV": 0.56}, "shares_at_the_fermi_level_percent": {"Ba 5d": 37, "Ru 4d": 30, "Si 3p": 19, "the rest": 14}, "states_at_the_fermi_level_per_eV_per_atom_of_its_element": {"Ba 5d": 0.64, "Ru 4d": 0.52, "Si 3p": 0.33}}, "structure": {"cell": {"a": 4.254, "b": 19.082, "c": 4.288}, "sites": [["Ba", "4c", 0, 0.1116, 0.25], ["Ru", "4c", 0, 0.7497, 0.25], ["Si", "4c", 0, 0.3031, 0.25]], "relaxed_in": "r²SCAN+rVV10", "starting_structure": "a calculated one from the Alexandria database"}, "ground_state": {"method": "r²SCAN+rVV10", "program": "our DFT code", "energy_above_hull_meV_per_atom": 8, "magnetic_order": "ferromagnetic", "kind_of_order_is_decided_in_this_method": false}, "notes_on_the_results": {"notes": ["Within 1.5 eV of the Fermi level the density of states, per eV and atom and averaged over about 0.1 eV, is highest (1.62) at −0.80 eV. It stays above half of that from −0.93 to −0.58 eV. Within 1.5 eV of the Fermi level it is lowest (0.39) at +0.75 eV.", "The remaining notes are on the crystal's structure and ground state.", "The crystal lies 8 meV per atom above another structure of this formula, one from OQMD in space group P4/nmm.", "The magnetic order is undecided, since no order with opposed spins was tried. DFT often gives a metal weak moments that the real one lacks, so this one's may not be real."]}, "run_times": {"this_property": ["Our DFT code, r²SCAN+rVV10 single point with density of states, 2 runs (6 atoms, 648 k-points, 3,840-point k-mesh for the density of states, spin-polarised): 76 to 96 s each on 16 vCPUs (AMD EPYC).", "Of these, the runs added for the analysis of the shells (methods run: r²SCAN+rVV10) used 26 vCPU-minutes.", "Of these, the runs added for the analysis of the Fermi level (methods run: r²SCAN+rVV10) used 20 vCPU-minutes.", "A calculation may also rest on runs that weren't added for it."]}}